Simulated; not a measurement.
{"formula": "In3PS3", "space_group": "Pmn2_1", "property": "Raman spectrum", "method": {"name": "harmonic modes at Γ, from force constants by displacements in r²SCAN+rVV10, and Born charges and Raman tensors by perturbation theory in r²SCAN, with Placzek's formula for a powder's areas at 532 nm and 300 K, off resonance", "program": "The DFT code, with our own scripts for the modes, their symmetries and their areas", "known_error": "In our tests on 40 insulators, half of 110 measured Raman lines were met within 1.4%, and nine in ten within 7%; the line of largest area was the one that is measured strongest in 8 of 10 crystals (whose spectra we took from memory), and no efficiency was set against a measured one."}, "notes": ["Strongest means of largest area. Widths aren't calculated, and a narrow line may stand taller.", "Only a few kinds of bond are examined in naming a mode's motion, so it may also stretch others.", "Polar modes are given at their transverse frequencies, with only the Raman area that is scattered within about 15 cm⁻¹ of those. Their longitudinal and oblique waves scatter at other frequencies, and are left out of the lines, the total and the shares.", "Stability away from Γ wasn't calculated.", "The remaining notes are on the crystal's structure and ground state.", "The gap in r²SCAN+rVV10 is typically 20 to 30% too narrow, by our tests."], "caution": "Some of these results are doubtful; see the notes after them.", "values": {"lines_allowed_by_symmetry": 39, "strongest_line_cm-1": 195, "strongest_line_percent_of_area": 22, "strongest_line_efficiency_1e-9_per_cm_per_sr": 1100, "total_efficiency_1e-9_per_cm_per_sr": 5200, "lines": [{"frequency_cm-1": 15, "symmetry": "B1", "area_percent_of_strongest": null, "kinetic_energy_and_motion": "In 79%, S 17%"}, {"frequency_cm-1": 30, "symmetry": "A1", "area_percent_of_strongest": null, "kinetic_energy_and_motion": "In 75%, S 21%"}, {"frequency_cm-1": 39, "symmetry": "A2", "area_percent_of_strongest": null, "kinetic_energy_and_motion": "In 59%, S 39%"}, {"frequency_cm-1": 48, "symmetry": "A2", "area_percent_of_strongest": null, "kinetic_energy_and_motion": "S 74%, In 25%"}, {"frequency_cm-1": 48, "symmetry": "B1", "area_percent_of_strongest": null, "kinetic_energy_and_motion": "S 92%"}, {"frequency_cm-1": 57, "symmetry": "B2", "area_percent_of_strongest": 18, "kinetic_energy_and_motion": "In 78%, S 19%"}, {"frequency_cm-1": 62, "symmetry": "B1", "area_percent_of_strongest": 2, "kinetic_energy_and_motion": "In 86%"}, {"frequency_cm-1": 63, "symmetry": "A2", "area_percent_of_strongest": 1, "kinetic_energy_and_motion": "In 87%"}, {"frequency_cm-1": 66, "symmetry": "A2", "area_percent_of_strongest": 2, "kinetic_energy_and_motion": "In 86%"}, {"frequency_cm-1": 70, "symmetry": "A1", "area_percent_of_strongest": 2, "kinetic_energy_and_motion": "In 84%"}, {"frequency_cm-1": 70, "symmetry": "B2", "area_percent_of_strongest": 5, "kinetic_energy_and_motion": "In 72%, S 24%"}, {"frequency_cm-1": 82, "symmetry": "A1", "area_percent_of_strongest": 46, "kinetic_energy_and_motion": "In 83%"}, {"frequency_cm-1": 103, "symmetry": "B2", "area_percent_of_strongest": 12, "kinetic_energy_and_motion": "In 70%, S 29%"}, {"frequency_cm-1": 104, "symmetry": "A1", "area_percent_of_strongest": 44, "kinetic_energy_and_motion": "In 75%, S 24%"}, {"frequency_cm-1": 110, "symmetry": "B2", "area_percent_of_strongest": 9, "kinetic_energy_and_motion": "In 80%, S 18%"}, {"frequency_cm-1": 114, "symmetry": "A1", "area_percent_of_strongest": 59, "kinetic_energy_and_motion": "In 78%, S 20%"}, {"frequency_cm-1": 162, "symmetry": "B2", "area_percent_of_strongest": "<1", "kinetic_energy_and_motion": "In 87%"}, {"frequency_cm-1": 195, "symmetry": "A1", "area_percent_of_strongest": 100, "kinetic_energy_and_motion": "S 90%"}, {"frequency_cm-1": 220, "symmetry": "B2", "area_percent_of_strongest": 7, "kinetic_energy_and_motion": "S 69%, In 28%"}, {"frequency_cm-1": 227, "symmetry": "A1", "area_percent_of_strongest": 56, "kinetic_energy_and_motion": "S 69%, In 29%"}, {"frequency_cm-1": 244, "symmetry": "B2", "area_percent_of_strongest": 2, "kinetic_energy_and_motion": "S 67%, In 32%; stretches In–S"}, {"frequency_cm-1": 252, "symmetry": "B1", "area_percent_of_strongest": "<1", "kinetic_energy_and_motion": "S 80%, In 20%; stretches In–S"}, {"frequency_cm-1": 259, "symmetry": "B1", "area_percent_of_strongest": 1, "kinetic_energy_and_motion": "S 82%, In 17%; stretches In–S"}, {"frequency_cm-1": 260, "symmetry": "A2", "area_percent_of_strongest": "<1", "kinetic_energy_and_motion": "S 83%, In 16%; stretches In–S"}, {"frequency_cm-1": 275, "symmetry": "A2", "area_percent_of_strongest": "<1", "kinetic_energy_and_motion": "S 88%; stretches In–S"}, {"frequency_cm-1": 296, "symmetry": "A1", "area_percent_of_strongest": 12, "kinetic_energy_and_motion": "S 82%, In 17%; stretches In–S"}, {"frequency_cm-1": 298, "symmetry": "B2", "area_percent_of_strongest": 5, "kinetic_energy_and_motion": "S 80%; stretches In–S"}, {"frequency_cm-1": 306, "symmetry": "A1", "area_percent_of_strongest": 3, "kinetic_energy_and_motion": "S 44%, P 37%, In 19%; stretches In–S and In–P"}, {"frequency_cm-1": 321, "symmetry": "B2", "area_percent_of_strongest": "<1", "kinetic_energy_and_motion": "S 91%; stretches In–S"}, {"frequency_cm-1": 323, "symmetry": "B1", "area_percent_of_strongest": 2, "kinetic_energy_and_motion": "P 80%, In 18%; stretches In–P"}, {"frequency_cm-1": 324, "symmetry": "A1", "area_percent_of_strongest": 3, "kinetic_energy_and_motion": "S 50%, P 43%; stretches In–P and In–S"}, {"frequency_cm-1": 325, "symmetry": "B2", "area_percent_of_strongest": "<1", "kinetic_energy_and_motion": "S 50%, P 31%, In 19%; stretches In–S and In–P"}, {"frequency_cm-1": 330, "symmetry": "A1", "area_percent_of_strongest": 54, "kinetic_energy_and_motion": "S 64%, In 20%, P 16%; stretches In–S"}, {"frequency_cm-1": 332, "symmetry": "A2", "area_percent_of_strongest": "<1", "kinetic_energy_and_motion": "P 84%, In 15%; stretches In–P"}, {"frequency_cm-1": 332, "symmetry": "B2", "area_percent_of_strongest": "<1", "kinetic_energy_and_motion": "P 58%, S 30%; stretches In–P and In–S"}, {"frequency_cm-1": 349, "symmetry": "B2", "area_percent_of_strongest": 2, "kinetic_energy_and_motion": "P 59%, S 27%; stretches In–P"}, {"frequency_cm-1": 349, "symmetry": "A1", "area_percent_of_strongest": 5, "kinetic_energy_and_motion": "P 77%; stretches In–P"}, {"frequency_cm-1": 365, "symmetry": "B2", "area_percent_of_strongest": 3, "kinetic_energy_and_motion": "S 64%, P 21%; stretches In–S"}, {"frequency_cm-1": 378, "symmetry": "A1", "area_percent_of_strongest": "<1", "kinetic_energy_and_motion": "S 81%, In 18%; stretches In–S"}], "optical_modes_by_where_symmetry_allows_them": {"Raman": "7A2", "Raman and infrared": "13A1 + 6B1 + 13B2"}, "mean_electronic_permittivity": 6.32}, "structure": {"cell": {"a": 4.019, "b": 16.034, "c": 5.698}, "sites": [["In", "2a", 0, 0.066, 0], ["In", "2a", 0, 0.5662, 0.013], ["In", "2a", 0, 0.7998, 0.0094], ["P", "2a", 0, 0.9324, 0.764], ["S", "2a", 0, 0.2002, 0.7792], ["S", "2a", 0, 0.4331, 0.7818], ["S", "2a", 0, 0.6824, 0.7483]], "relaxed_in": "r²SCAN+rVV10", "starting_structure": "a calculated one, made by putting other elements into a structure from the Materials Project or the Crystallography Open Database and relaxing it with the learned potential PET-OMat"}, "ground_state": {"method": "r²SCAN+rVV10", "program": "dft", "energy_above_hull_meV_per_atom": 59, "magnetic_order": "none"}, "notes_on_the_results": {"notes": ["Its lines under 50 cm⁻¹ aren't counted among the strongest, in the shares or in the efficiencies. They lie close to the laser's own line, and their areas go nearly as the inverse square of an unsure frequency. As calculated, and in percent of the strongest line above 50 cm⁻¹, those areas are under 1 at 15, under 1 at 30, 4 at 39, under 1 at 48 and 83 at 48 cm⁻¹.", "In the vibration at 195 cm⁻¹, with the largest move of an atom taken as 0.1 Å, the first-order changes of length include 0.00 to +0.05 Å for In–S (2.40 to 2.53 Å long, and changing most at 2.53).", "For the three strongest lines above 50 cm⁻¹, the sites with at least 15% of the kinetic energy are: S2 (85%) in the A1 line at 195 cm⁻¹; In3 (43%) and In2 (28%) in the A1 line at 114 cm⁻¹; S1 (67%) and In3 (18%) in the A1 line at 227 cm⁻¹. An element's sites are numbered in the structure's order.", "With a least direct gap of only 1.16 eV in r²SCAN+rVV10, the Raman strengths are rough, and in our test a gap of 1.2 eV gave ZnO the wrong strongest line. They grow fast as a gap narrows, so any error in the gap shows in them, and a laser of 2.33 eV that is near the real gap, or above it, gives other strengths, by resonance.", "The lowest frequency is too near zero to tell whether the crystal would distort, since for such a vibration a real one under 20 cm⁻¹ can't be told from an imaginary one."]}, "run_times": {"this_property": ["r²SCAN+rVV10 finite-difference Γ-point phonons with their ground state, 2 runs (14 atoms): 84 s (60 k-points) and 7.2 min (252 k-points) on 16 vCPUs (AMD EPYC).", "r²SCAN DFPT permittivity and Born charges with their ground state (14 atoms, 60 k-points, 324-point k-mesh for the density and further k-points of its own for the field's response): 98 s on 16 vCPUs (AMD EPYC).", "r²SCAN DFPT Raman tensors and χ⁽²⁾ with their ground state (14 atoms, 48 k-points, 288-point k-mesh for the density and further k-points of its own for the field's response): 15 min on 16 vCPUs (Intel Xeon).", "Together these used 6.8 vCPU-hours."]}}